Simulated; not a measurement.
{"formula": "Ce4N2Se3", "space_group": "C2/c", "property": "relaxed structure and formation energy", "method": {"name": "r²SCAN", "program": "dft", "known_error": "On compounds other than oxides and halides in our tests, it missed measured formation enthalpies by 0.06 eV per atom and volumes by 1.6% on average."}, "notes": ["A learned potential took the relaxation's first steps, and DFT finished it. No distortion of lower symmetry was looked for, except any that an order of spins or orbitals brings, so the crystal may be unstable against one.", "The hull is built from a list of measured and predicted phases of these elements, in the same method. Most of those were relaxed by a learned potential and then loosely by DFT, which in a few left the potential's cell as it was.", "A label such as Ce1 counts that element's sites, in the structure's order.", "The formation energy is relative to fcc Ce, N₂ molecules and trigonal Se.", "r²SCAN leaves the 4f electron of trivalent Ce at the Fermi level, which can make an insulator a metal. A partly filled 4f shell has several states in r²SCAN, and a calculation can end in one that is up to 0.1 eV per atom above the lowest.", "r²SCAN can give a metal moments that are too large, or that the real one lacks, and can choose the wrong order.", "The moment on Ce is the spin alone, without the orbital moment, which opposes the spin and is usually larger."], "caution": "Some of these results are doubtful; see the notes after them.", "values": {"formation_energy_eV_per_atom": -2.079, "energy_above_hull_meV_per_atom": 0, "cohesive_energy_eV_per_atom": 5.75, "band_gap_eV": 0.0, "states_at_fermi_level_per_eV_per_atom": 0.18, "unenhanced_sommerfeld_coefficient_mJ_per_K2_per_mol_of_atoms": 0.42, "density_g_per_cm3": 6.26, "volume_Å3_per_atom": 24.32, "magnetic_order": "ferromagnetic", "kind_of_order_is_decided_in_this_method": false, "net_moment_μB_per_formula_unit": 4.0, "dimensions_of_bonding": 3, "is_polar": false, "nearest_neighbours_Å": {"Ce–N": 2.32, "Ce–Se": 3.02}, "neighbours": {"Ce1": "2 N at 2.32 and 2.35 Å (80° apart) and 5 Se at 3.15 to 3.36 Å", "Ce2": "2 N at 2.34 and 2.36 Å (123° apart) and 4 Se (1 at 3.02, 2 at 3.03 and 1 at 3.06 Å) [distorted CeN₂Se₄ trigonal prism]", "N": "4 Ce at 2.32 to 2.36 Å", "Se1": "6 Ce (4 at 3.03 and 2 at 3.15 Å)", "Se2": "6 Ce at 3.02 to 3.36 Å"}, "shortest_distances_of_other_pairs_Å": {"Ce–Ce": 3.58}, "lowest_mixture_of_other_formulas": [{"formula": "Ce3NSe3", "space_group": "Pnma", "share_of_atoms": 0.778, "formation_energy_eV_per_atom": -2.153, "structure_is_from": "the Materials Project"}, {"formula": "CeN", "space_group": "Fm-3m", "share_of_atoms": 0.222, "formation_energy_eV_per_atom": -1.7, "structure_is_from": "the Materials Project"}], "energy_above_that_mixture_meV_per_atom": -27}, "structure": {"cell": {"a": 13.172, "b": 10.21, "c": 6.511, "beta": 90.3}, "sites": [["Ce", "8f", 0.1257, 0.1815, 0.0285], ["Ce", "8f", 0.1648, 0.4239, 0.5757], ["N", "8f", 0.2056, 0.3749, 0.9168], ["Se", "4e", 0, 0.4021, 0.25], ["Se", "8f", 0.117, 0.1313, 0.5385]], "relaxed_in": "r²SCAN", "before_relaxation": {"source": "a calculated one from the Materials Project", "space_group": "C2/c", "cell": {"a": 13.181, "b": 10.208, "c": 6.504, "beta": 90.23}, "sites": [["Ce", "8f", 0.1258, 0.1813, 0.0287], ["Ce", "8f", 0.1648, 0.4238, 0.575], ["N", "8f", 0.2056, 0.3749, 0.9166], ["Se", "4e", 0, 0.4023, 0.25], ["Se", "8f", 0.117, 0.1312, 0.5377]]}}, "notes_on_the_results": {"notes": ["The states at the Fermi level are averaged over about 0.1 eV. Its bands overlap so little that this average may be what gives it most of them, so they and the Sommerfeld coefficient are only rough.", "Through its 2 N and 5 Se, Ce1 shares a face with 1 Ce, edges with 11 Ce, and corners with 6 Ce. Through its 2 N and 4 Se, Ce2 shares edges with 10 Ce, and corners with 6 Ce (Ce–Se–Ce 104 to 172°).", "Another structure of this formula, one from the Materials Project in space group Pnma, lies 1 meV per atom above the crystal, which counts as a tie, and has nearly the same volume.", "The relaxed crystal is itself among the listed phases, one from the Materials Project, and the Materials Project or the COD lists a sample in its space group.", "The magnetic order is undecided, since the lowest states are too close to rank with confidence.", "Any gap is under 0.05 eV, as the valence and conduction bands touch or nearly do. They are at most 0.01 eV apart.", "Its bands, in r²SCAN, touch or overlap only slightly, and that functional can close a real gap."]}, "run_times": {"relaxation_and_ground_state": ["r²SCAN single point (18 atoms, 24 k-points, spin-polarised): 8.0 min on 4 vCPUs (AMD EPYC).", "r²SCAN single point, 53 runs: from 47 s (18 atoms, 96 k-points, light settings) to 57 min (36 atoms, 48 k-points, spin-polarised, light settings) on 16 vCPUs (AMD EPYC), summing to 18 h.", "r²SCAN single point, 8 runs (spin-polarised): from 4.5 min (18 atoms, 224 k-points) to 2.3 h (36 atoms, 112 k-points) on 32 vCPUs, summing to 5.1 h.", "r²SCAN relaxation, with its SCF unconverged (18 atoms, 90 k-points, spin-polarised): 3.6 min on 16 vCPUs (AMD EPYC).", "r²SCAN relaxation, 2 runs (18 atoms, spin-polarised): 12 min (224 k-points, 2 steps) and 38 min (90 k-points, 7 steps) on 16 vCPUs (AMD EPYC).", "r²SCAN single point, with its SCF unconverged, 10 runs (spin-polarised): from 8.0 min to 23 min (both of those: 18 atoms, 224 k-points) on 16 vCPUs (AMD EPYC), summing to 2.4 h.", "r²SCAN single point with band energies, 3 runs (18 atoms, 224 k-points, spin-polarised): from 9.0 min (bands at 47 k-points) to 11 min (bands at 157 k-points) on 32 vCPUs (AMD EPYC), summing to 30 min.", "Together these used 521 vCPU-hours."]}}